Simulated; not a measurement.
{"formula": "TaFe2Zn", "space_group": "Fm-3m", "property": "optical response and colour of a metal", "method": {"name": "r²SCAN", "program": "dft", "known_error": "In our tests on 21 metals, its reflectance near 633 nm missed the measured one by 4 percentage points in the median, but by 19 to 28 in copper, TiN and AuAl₂, and in an earlier test by 38 in VN."}, "notes": ["The spectrum is that of independent particles, without local fields or spin–orbit coupling. The free electrons' damping isn't calculated, but taken as 0.1 eV. The transitions between bands are smeared by 0.1 eV, and their lifetimes, which would smooth peaks and dips, are left out.", "A reflectance is a flat surface's at normal incidence, and the colour is that of its mirror reflection in daylight. They and ε are means over polarisations. The film is free-standing and has that mean ε, and the sunlight is AM1.5G. The sphere is far smaller than the wavelength, and a value for a range is a mean over photon energy. The dip is the lowest clear local minimum from 390 to 750 nm, and its place is only rough.", "These are the figures of the magnetic order that is given, and can change much with that order. The plasma energy and colour can be far off if the moments are false. Its magnetic order, with its orbitals, has less symmetry than the structure, and so adds to any difference between polarisations. Domains, or warmth, would average that part out.", "The lowest plasmon is taken as the first energy at which ε₁ rises through zero with an ε₂ under 2, or under 5 if that zero is sharp. The strongest peak of energy loss can lie far higher. Over 8 eV ε₁ often grazes zero, so the plasmon can be many eV wide, and another zero could have counted. Its energy hasn't been tested against measurement.", "The remaining notes are on the crystal's structure and ground state.", "r²SCAN puts the magnetic metals Cr, Fe and Co too low in energy beside many of their compounds, so one that has been made can seem unstable, most of all where that element is among its competing phases.", "r²SCAN can give a metal moments that are too large, or that the real one lacks, and can choose the wrong order."], "caution": "The crystal's structure or ground state is in some doubt; see the notes after the results.", "values": {"unscreened_plasma_energy_of_free_electrons_eV": 3.4, "polarisation_of_plasmon_and_onset": "in the direction in which the crystal conducts best", "lowest_plasmon_eV": 16.43, "interband_onset_eV": null, "reflectance_percent": {"450 nm": 46, "550 nm": 48, "633 nm": 52, "650 nm": 53}, "permittivity_at_633_nm": {"ε1": 2.1, "ε2": 17}, "dip_in_reflectance": {"wavelength_nm": 480, "reflectance_percent": 44}, "interband_ε2": {"0.5 eV": 60, "0.75 eV": 46, "1 eV": 39, "1.25 eV": 31, "1.5 eV": 22, "2 eV": 16, "3 eV": 21, "5 eV": 8.0}, "colour_CIELAB": {"L*": 75, "a*": 1, "b*": 2, "C*": 3}, "sunlight_absorbed_by_an_opaque_piece_percent": 44, "daylight_through_a_10_nm_film_percent": 26, "width_of_hyperbolic_range_eV": null, "absorption_of_a_small_sphere_in_water_um2_per_um3": {"400 to 700 nm": 12, "700 to 1350 nm": 4.8}, "mean_interband_ε2_from_800_to_2500_nm": 38}, "structure": {"cell": {"a": 5.991}, "sites": [["Ta", "4a", 0, 0, 0], ["Fe", "8c", 0.25, 0.25, 0.25], ["Zn", "4b", 0.5, 0.5, 0.5]], "relaxed_in": "r²SCAN", "starting_structure": "a calculated one from the Alexandria database"}, "ground_state": {"method": "r²SCAN", "program": "dft", "energy_above_hull_meV_per_atom": 162, "magnetic_order": "antiferromagnetic"}, "notes_on_the_results": {"notes": ["The free electrons' plasma energy is 3.40 eV (3.8 along a, 3.8 along b and 2.3 along c). The plasmon is given for light polarised in the direction in which the crystal conducts best. That polarisation's ε₁ first rises through zero at 2.14 eV, but with an ε₂ of 15 that is too damped to count as a plasmon. The lowest zero that is sharp, or has little loss, is the plasmon at 16.43 eV.", "Up to 8 eV, the mean ε₂ of the transitions between bands has local peaks of 22 at 3.5 eV and 8.4 at 7.1 eV. For light polarised in the direction in which the crystal conducts best, the ε₂ of the transitions between bands is already over 1 at 0.3 eV, the lowest energy that is looked at, so no onset is given. A clear window, in which it stays under 1 just above the plasmon, is looked for only where the plasmon lies under 5 eV.", "At 633 nm, by axis, ε is −3.3 + 17i along a, −3.3 + 17i along b and 13 + 17i along c. Depending on the polarisation, the reflectance runs from 46 to 55%, a contrast of 9 points.", "The absorption of a small sphere of it in water has no strong, clear peak between 0.5 and 5 eV, but rises to 66 μm² per μm³ by 5 eV. The sphere's plasmon needs ε₁ near −3.5 and a small ε₂.", "From 0.48 eV to 2.13 eV, ε₁ is negative for one polarisation and positive for another, and that is the widest of several such stretches. But to count as hyperbolic it has to be larger in size than ε₂ in both, and no such range is 0.05 eV wide. Within that stretch it comes nearest at 1.40 eV, where ε is −9.8 + 27i along a and 12 + 21i along c.", "The order of its spins splits polarisations that the structure makes alike, so its contrast between polarisations and any hyperbolic range may owe something to that order, and aren't given as values.", "The remaining notes are on the crystal's structure and ground state.", "In its magnetic order, a distortion strains the crystal by up to 0.3%, which is averaged out in the structure that is given."]}, "run_times": {"this_property": ["r²SCAN single point with independent-particle optics (8 atoms, 810 k-points, 405-point k-mesh for the optics, 123 bands, k·p interpolation between the k-points, spin-polarised): 2.2 min on 4 vCPUs (Intel Xeon)."]}}